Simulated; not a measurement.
{"formula": "MnGeF4", "space_group": "Pmn2_1", "property": "lattice thermal conductivity", "of": {"temperature_K": 300}, "method": {"name": "harmonic phonons by finite displacements in r²SCAN+U", "program": "Our DFT code for the forces and phonopy 4.13 for the interpolation, with our own scripts for the force constants and sums", "known_error": "In our tests of r²SCAN, 11 of 136 crystals with a measured structure had an imaginary mode, and in 7 crystals whose lowest mode was at 20i to 73i cm⁻¹, VASP's lay within 9 cm⁻¹ of it."}, "notes": ["Its magnetic state has less symmetry than its space group, as has any distortion that comes with it, which can split modes, and where it makes two kinds of one named point, the softer is listed.", "Wavevectors q are in the reciprocal axes of the conventional cell.", "The remaining notes are on the crystal's structure and ground state.", "In our tests on five chlorides and bromides, the gap in r²SCAN with a U was up to 1.5 eV too narrow. We have tested no fluoride, whose gap may be several eV too narrow.", "r²SCAN+U can choose the wrong magnetic order, or give one to a crystal that really has none."], "caution": "Some of these results are doubtful; see the notes after them.", "values": {"conductivity_W_per_m_K": null}, "structure": {"cell": {"a": 6.591, "b": 3.902, "c": 6.924}, "sites": [["Mn", "2a", 0, 0.0186, 0], ["Ge", "2a", 0, 0.5593, 0.4868], ["F", "2a", 0, 0.5205, 0.1002], ["F", "2a", 0, 0.7882, 0.7256], ["F", "4b", 0.2031, 0.8641, 0.3994]], "relaxed_in": "r²SCAN+U (U = 1.7 eV on Mn)", "starting_structure": "a calculated one from the Alexandria database"}, "ground_state": {"method": "r²SCAN+U", "program": "our DFT code", "energy_above_hull_meV_per_atom": 107, "magnetic_order": "antiferromagnetic"}, "notes_on_the_results": {"notes": ["No conductivity was calculated, since the Boltzmann equation needs every phonon to be real.", "There are imaginary modes at 4 of the 8 wavevectors that were calculated. The lowest calculated mode is 46i cm⁻¹ at q = (0, 1/2, 1/2). It has 56% of its kinetic energy on F and 39% on Ge. F moves furthest. So the crystal would distort at 0 K, unless zero-point motion prevents it. Heat can make such a structure stable, which harmonic phonons can't show.", "The remaining notes are on the crystal's structure and ground state.", "The crystal's relaxation moved far from the starting structure."]}, "run_times": {"this_property": ["Our DFT code, r²SCAN+U single point, 165 runs (spin-polarised): from 11 s (24 atoms, 32 k-points) to 29 s (48 atoms, 16 k-points) on 16 vCPUs, summing to 53 min.", "Our DFT code, PBEsol+U single point (24 atoms, 3×3×3 k-mesh, spin-polarised): 20 s on 4 vCPUs (AMD EPYC).", "Our DFT code, PBEsol+U single point (24 atoms, 5×5×5 k-mesh, spin-polarised): 18 s on 16 vCPUs (AMD EPYC).", "Our DFT code, PBEsol+U relaxation (24 atoms, 3×3×3 k-mesh, spin-polarised, 9 steps): 24 s on 16 vCPUs (AMD EPYC).", "Our DFT code, PBEsol+U single point with band energies, 3 runs (24 atoms, 5×5×5 k-mesh, spin-polarised): from 25 s (bands at 31 k-points) to 52 s (bands at 87 k-points) on 16 vCPUs (AMD EPYC), summing to 1.9 min.", "Our DFT code, PBEsol+U DFPT permittivity and Born charges with their ground state (24 atoms, 3×3×3 k-mesh, further k-points of its own for the field's response, spin-polarised): 41 s on 16 vCPUs (AMD EPYC).", "phonopy, phonon spectrum and thermal properties from given force constants (12 atoms): 3 s on 4 vCPUs (AMD EPYC).", "phonopy, phonon density of states from given force constants (12 atoms): 2 s on 4 vCPUs (AMD EPYC).", "Together these used 15 vCPU-hours."]}}